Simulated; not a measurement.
{"series": "on several surfaces: O₂ dissociates at its O–O bond", "what_changes": "the surface", "about": "These values are gathered from the members' own records, and the series may have further members that aren't given here. A pair of members is compared in the methods that have both. The methods disagree on it if two put it in opposite orders, each by more than any stated margin, and it's otherwise too close to tell if one is within that margin. Signs are counted likewise. A percentage is null where the mean size is within the margin. Agreement between methods doesn't show that they're right.", "quantities": [{"quantity": "the barrier from the lowest earlier minimum on the surface to the saddle, in eV", "methods_and_checks": [{"for": ["bare Al(111)", "bare Cu(111)", "bare Ir(111)", "bare Pt(111)", "bare Rh(111)", "bare Ru(0001)", "bare Ta(110)", "bare W(110)"], "about": "Plane-wave PAW DFT on slabs in the DFT code, with no zero-point terms. A learned potential proposed the structures, r²SCAN+rVV10 converged them, and any other method is a single point on those. This sort of step missed our check against measurements. Against 10 barriers from the gas to the dissociation of H₂, CH₄ and NH₃ on elemental metals, derived from experiments, r²SCAN+rVV10 was off by 0.34 eV on average (55% of their mean size), and too low in 9. Of 24 differences over 0.3 eV between those cases, r²SCAN+rVV10 had the right sign in 24, and was off by 0.26 eV (35%) on average. Most of the references are for a rigid face, where ours relaxes. That of H₂ on Ru is on the way in from the gas, where ours is a later saddle. No precursor was checked. RPBE has no dispersion term, so can put a state that dispersion binds, as it does a large adsorbed molecule, far too high. The methods' agreement is therefore also counted without it."}, {"for": ["bare Co(0001)"], "about": "Plane-wave PAW DFT on slabs in the DFT code, with no zero-point terms. A learned potential proposed the structures, r²SCAN+rVV10 converged them, and any other method is a single point on those. This sort of step missed our check against measurements. Against 10 barriers from the gas to the dissociation of H₂, CH₄ and NH₃ on elemental metals, derived from experiments, r²SCAN+rVV10 was off by 0.34 eV on average (55% of their mean size), and too low in 9. Of 24 differences over 0.3 eV between those cases, r²SCAN+rVV10 had the right sign in 24, and was off by 0.26 eV (35%) on average. Most of the references are for a rigid face, where ours relaxes. That of H₂ on Ru is on the way in from the gas, where ours is a later saddle. No precursor was checked. The methods' agreement is therefore also counted without them."}], "members": [{"member": "bare Al(111)", "note": "A path with no barrier was found."}, {"member": "bare Co(0001)", "note": "A path with no barrier was found."}, {"member": "bare Cu(111)", "r²SCAN+rVV10": 0.11, "rev-vdW-DF2": 0.11, "RPBE": 0.15}, {"member": "bare Ir(111)", "r²SCAN+rVV10": 0.14, "rev-vdW-DF2": 0.1, "RPBE": 0.19}, {"member": "bare Pt(111)", "note": "Its own record lists a doubt.", "r²SCAN+rVV10": 0.49, "rev-vdW-DF2": 0.37, "RPBE": 0.38}, {"member": "bare Rh(111)", "note": "Its own record lists a doubt.", "r²SCAN+rVV10": 0.19, "rev-vdW-DF2": 0.09, "RPBE": 0.12}, {"member": "bare Ru(0001)", "note": "A path with no barrier was found."}, {"member": "bare Ta(110)", "note": "A path with no barrier was found."}, {"member": "bare W(110)", "note": "A path with no barrier was found."}], "agreement": {"margin": 0.03, "all methods but RPBE": {"on_each_member's_sign": {"agree": 4, "disagree": 0}, "on_each_pair's_order": {"agree": 3, "disagree": 0, "too_close_to_tell": 3}}, "all methods": {"on_each_member's_sign": {"agree": 4, "disagree": 0}, "on_each_pair's_order": {"agree": 3, "disagree": 1, "too_close_to_tell": 2}}, "rev-vdW-DF2 against r²SCAN+rVV10": {"on_each_member's_sign": {"agree": 4, "disagree": 0}, "on_each_pair's_order": {"agree": 3, "disagree": 0, "too_close_to_tell": 3}, "mean_difference": -0.065, "mean_absolute_difference_as_percent_of_the_mean_size": 28.0, "mean_absolute_difference_in_changes_between_members_as_percent_of_their_mean_size": 35.3}, "RPBE against r²SCAN+rVV10": {"on_each_member's_sign": {"agree": 4, "disagree": 0}, "on_each_pair's_order": {"agree": 3, "disagree": 1, "too_close_to_tell": 2}, "mean_difference": -0.0225, "mean_absolute_difference_as_percent_of_the_mean_size": 29.0, "mean_absolute_difference_in_changes_between_members_as_percent_of_their_mean_size": 49.6}}}, {"quantity": "the largest rise on the whole way from the reactants to the products, any desorption included, in eV", "methods_and_checks": [{"for": ["bare Al(111)", "bare Cu(111)", "bare Ir(111)", "bare Pt(111)", "bare Rh(111)", "bare Ru(0001)", "bare Ta(110)", "bare W(110)"], "about": "Plane-wave PAW DFT on slabs in the DFT code, with no zero-point terms. A learned potential proposed the structures, r²SCAN+rVV10 converged them, and any other method is a single point on those. This sort of step missed our check against measurements. Against 10 barriers from the gas to the dissociation of H₂, CH₄ and NH₃ on elemental metals, derived from experiments, r²SCAN+rVV10 was off by 0.34 eV on average (55% of their mean size), and too low in 9. Of 24 differences over 0.3 eV between those cases, r²SCAN+rVV10 had the right sign in 24, and was off by 0.26 eV (35%) on average. Most of the references are for a rigid face, where ours relaxes. That of H₂ on Ru is on the way in from the gas, where ours is a later saddle. No precursor was checked. RPBE has no dispersion term, so can put a state that dispersion binds, as it does a large adsorbed molecule, far too high. The methods' agreement is therefore also counted without it."}, {"for": ["bare Co(0001)"], "about": "Plane-wave PAW DFT on slabs in the DFT code, with no zero-point terms. A learned potential proposed the structures, r²SCAN+rVV10 converged them, and any other method is a single point on those. This sort of step missed our check against measurements. Against 10 barriers from the gas to the dissociation of H₂, CH₄ and NH₃ on elemental metals, derived from experiments, r²SCAN+rVV10 was off by 0.34 eV on average (55% of their mean size), and too low in 9. Of 24 differences over 0.3 eV between those cases, r²SCAN+rVV10 had the right sign in 24, and was off by 0.26 eV (35%) on average. Most of the references are for a rigid face, where ours relaxes. That of H₂ on Ru is on the way in from the gas, where ours is a later saddle. No precursor was checked. The methods' agreement is therefore also counted without them."}], "members": [{"member": "bare Al(111)", "note": "No saddle was found.", "r²SCAN+rVV10": 0.0}, {"member": "bare Co(0001)", "note": "A path with no barrier was found. The rise from the adsorbed complex is unknown."}, {"member": "bare Cu(111)", "r²SCAN+rVV10": 0.11, "rev-vdW-DF2": 0.11, "RPBE": 0.15}, {"member": "bare Ir(111)", "r²SCAN+rVV10": 0.14, "rev-vdW-DF2": 0.1, "RPBE": 0.19}, {"member": "bare Pt(111)", "note": "Its own record lists a doubt.", "r²SCAN+rVV10": 0.49, "rev-vdW-DF2": 0.37, "RPBE": 0.5}, {"member": "bare Rh(111)", "note": "Its own record lists a doubt.", "r²SCAN+rVV10": 0.19, "rev-vdW-DF2": 0.09, "RPBE": 0.12}, {"member": "bare Ru(0001)", "note": "No saddle was found.", "r²SCAN+rVV10": 0.0}, {"member": "bare Ta(110)", "note": "No saddle was found.", "r²SCAN+rVV10": 0.0}, {"member": "bare W(110)", "note": "No saddle was found.", "r²SCAN+rVV10": 0.0}], "agreement": {"margin": 0.03, "all methods but RPBE": {"on_each_member's_sign": {"agree": 4, "disagree": 0}, "on_each_pair's_order": {"agree": 3, "disagree": 0, "too_close_to_tell": 3}}, "all methods": {"on_each_member's_sign": {"agree": 4, "disagree": 0}, "on_each_pair's_order": {"agree": 3, "disagree": 1, "too_close_to_tell": 2}}, "rev-vdW-DF2 against r²SCAN+rVV10": {"on_each_member's_sign": {"agree": 4, "disagree": 0}, "on_each_pair's_order": {"agree": 3, "disagree": 0, "too_close_to_tell": 3}, "mean_difference": -0.065, "mean_absolute_difference_as_percent_of_the_mean_size": 28.0, "mean_absolute_difference_in_changes_between_members_as_percent_of_their_mean_size": 35.3}, "RPBE against r²SCAN+rVV10": {"on_each_member's_sign": {"agree": 4, "disagree": 0}, "on_each_pair's_order": {"agree": 3, "disagree": 1, "too_close_to_tell": 2}, "mean_difference": 0.0075, "mean_absolute_difference_as_percent_of_the_mean_size": 18.3, "mean_absolute_difference_in_changes_between_members_as_percent_of_their_mean_size": 32.8}}}, {"quantity": "the saddle's energy from the gas, in eV", "methods_and_checks": [{"for": ["bare Al(111)", "bare Cu(111)", "bare Ir(111)", "bare Pt(111)", "bare Rh(111)", "bare Ru(0001)", "bare Ta(110)", "bare W(110)"], "about": "Plane-wave PAW DFT on slabs in the DFT code, with no zero-point terms. A learned potential proposed the structures, r²SCAN+rVV10 converged them, and any other method is a single point on those. This sort of step missed our check against measurements. Against 10 barriers from the gas to the dissociation of H₂, CH₄ and NH₃ on elemental metals, derived from experiments, r²SCAN+rVV10 was off by 0.34 eV on average (55% of their mean size), and too low in 9. Of 24 differences over 0.3 eV between those cases, r²SCAN+rVV10 had the right sign in 24, and was off by 0.26 eV (35%) on average. Most of the references are for a rigid face, where ours relaxes. That of H₂ on Ru is on the way in from the gas, where ours is a later saddle. No precursor was checked. RPBE has no dispersion term, so can put a state that dispersion binds, as it does a large adsorbed molecule, far too high. The methods' agreement is therefore also counted without it."}, {"for": ["bare Co(0001)"], "about": "Plane-wave PAW DFT on slabs in the DFT code, with no zero-point terms. A learned potential proposed the structures, r²SCAN+rVV10 converged them, and any other method is a single point on those. This sort of step missed our check against measurements. Against 10 barriers from the gas to the dissociation of H₂, CH₄ and NH₃ on elemental metals, derived from experiments, r²SCAN+rVV10 was off by 0.34 eV on average (55% of their mean size), and too low in 9. Of 24 differences over 0.3 eV between those cases, r²SCAN+rVV10 had the right sign in 24, and was off by 0.26 eV (35%) on average. Most of the references are for a rigid face, where ours relaxes. That of H₂ on Ru is on the way in from the gas, where ours is a later saddle. No precursor was checked. The methods' agreement is therefore also counted without them."}], "members": [{"member": "bare Al(111)", "note": "A path with no barrier was found."}, {"member": "bare Co(0001)", "note": "A path with no barrier was found."}, {"member": "bare Cu(111)", "r²SCAN+rVV10": -0.97, "rev-vdW-DF2": -0.81, "RPBE": 0.07}, {"member": "bare Ir(111)", "r²SCAN+rVV10": -1.22, "rev-vdW-DF2": -1.33, "RPBE": -0.51}, {"member": "bare Pt(111)", "note": "Its own record lists a doubt.", "r²SCAN+rVV10": -0.28, "rev-vdW-DF2": -0.35, "RPBE": 0.5}, {"member": "bare Rh(111)", "note": "Its own record lists a doubt.", "r²SCAN+rVV10": -1.47, "rev-vdW-DF2": -1.59, "RPBE": -0.77}, {"member": "bare Ru(0001)", "note": "A path with no barrier was found."}, {"member": "bare Ta(110)", "note": "A path with no barrier was found."}, {"member": "bare W(110)", "note": "A path with no barrier was found."}], "agreement": {"margin": 0.03, "all methods but RPBE": {"on_each_member's_sign": {"agree": 4, "disagree": 0}, "on_each_pair's_order": {"agree": 6, "disagree": 0}}, "all methods": {"on_each_member's_sign": {"agree": 2, "disagree": 2}, "on_each_pair's_order": {"agree": 6, "disagree": 0}}, "rev-vdW-DF2 against r²SCAN+rVV10": {"on_each_member's_sign": {"agree": 4, "disagree": 0}, "on_each_pair's_order": {"agree": 6, "disagree": 0}, "mean_difference": -0.035, "mean_absolute_difference_as_percent_of_the_mean_size": 11.7, "mean_absolute_difference_in_changes_between_members_as_percent_of_their_mean_size": 23.0}, "RPBE against r²SCAN+rVV10": {"on_each_member's_sign": {"agree": 2, "disagree": 2}, "on_each_pair's_order": {"agree": 6, "disagree": 0}, "mean_difference": 0.807, "mean_absolute_difference_as_percent_of_the_mean_size": 82.0, "mean_absolute_difference_in_changes_between_members_as_percent_of_their_mean_size": 28.5}}}, {"quantity": "the reaction energy, in eV", "methods_and_checks": [{"for": ["bare Al(111)", "bare Cu(111)", "bare Ir(111)", "bare Pt(111)", "bare Rh(111)", "bare Ru(0001)", "bare Ta(110)", "bare W(110)"], "about": "Plane-wave PAW DFT on slabs in the DFT code, with no zero-point terms. A learned potential proposed the structures, r²SCAN+rVV10 converged them, and any other method is a single point on those. This sort of step missed our check against measurements. Against 10 barriers from the gas to the dissociation of H₂, CH₄ and NH₃ on elemental metals, derived from experiments, r²SCAN+rVV10 was off by 0.34 eV on average (55% of their mean size), and too low in 9. Of 24 differences over 0.3 eV between those cases, r²SCAN+rVV10 had the right sign in 24, and was off by 0.26 eV (35%) on average. Most of the references are for a rigid face, where ours relaxes. That of H₂ on Ru is on the way in from the gas, where ours is a later saddle. No precursor was checked. RPBE has no dispersion term, so can put a state that dispersion binds, as it does a large adsorbed molecule, far too high. The methods' agreement is therefore also counted without it."}, {"for": ["bare Co(0001)"], "about": "Plane-wave PAW DFT on slabs in the DFT code, with no zero-point terms. A learned potential proposed the structures, r²SCAN+rVV10 converged them, and any other method is a single point on those. This sort of step missed our check against measurements. Against 10 barriers from the gas to the dissociation of H₂, CH₄ and NH₃ on elemental metals, derived from experiments, r²SCAN+rVV10 was off by 0.34 eV on average (55% of their mean size), and too low in 9. Of 24 differences over 0.3 eV between those cases, r²SCAN+rVV10 had the right sign in 24, and was off by 0.26 eV (35%) on average. Most of the references are for a rigid face, where ours relaxes. That of H₂ on Ru is on the way in from the gas, where ours is a later saddle. No precursor was checked. The methods' agreement is therefore also counted without them."}], "members": [{"member": "bare Al(111)", "r²SCAN+rVV10": -9.47, "rev-vdW-DF2": -9.17, "RPBE": -8.05}, {"member": "bare Co(0001)", "r²SCAN+rVV10": -5.4, "rev-vdW-DF2": -5.17, "RPBE": -4.12}, {"member": "bare Cu(111)", "r²SCAN+rVV10": -3.61, "rev-vdW-DF2": -3.25, "RPBE": -2.39}, {"member": "bare Ir(111)", "r²SCAN+rVV10": -3.8, "rev-vdW-DF2": -3.62, "RPBE": -2.67}, {"member": "bare Pt(111)", "note": "Its own record lists a doubt.", "r²SCAN+rVV10": -2.54, "rev-vdW-DF2": -2.26, "RPBE": -1.21}, {"member": "bare Rh(111)", "note": "Its own record lists a doubt.", "r²SCAN+rVV10": -4.45, "rev-vdW-DF2": -4.32, "RPBE": -3.36}, {"member": "bare Ru(0001)", "r²SCAN+rVV10": -6.04, "rev-vdW-DF2": -5.8, "RPBE": -4.78}, {"member": "bare Ta(110)", "r²SCAN+rVV10": -10.84, "rev-vdW-DF2": -10.13, "RPBE": -9.21}, {"member": "bare W(110)", "r²SCAN+rVV10": -8.96, "rev-vdW-DF2": -8.55, "RPBE": -7.54}], "agreement": {"margin": 0.03, "all methods but RPBE": {"on_each_member's_sign": {"agree": 9, "disagree": 0}, "on_each_pair's_order": {"agree": 36, "disagree": 0}}, "all methods": {"on_each_member's_sign": {"agree": 9, "disagree": 0}, "on_each_pair's_order": {"agree": 36, "disagree": 0}}, "rev-vdW-DF2 against r²SCAN+rVV10": {"on_each_member's_sign": {"agree": 9, "disagree": 0}, "on_each_pair's_order": {"agree": 36, "disagree": 0}, "mean_difference": 0.316, "mean_absolute_difference_as_percent_of_the_mean_size": 5.2, "mean_absolute_difference_in_changes_between_members_as_percent_of_their_mean_size": 5.3}, "RPBE against r²SCAN+rVV10": {"on_each_member's_sign": {"agree": 9, "disagree": 0}, "on_each_pair's_order": {"agree": 36, "disagree": 0}, "mean_difference": 1.31, "mean_absolute_difference_as_percent_of_the_mean_size": 21.4, "mean_absolute_difference_in_changes_between_members_as_percent_of_their_mean_size": 5.6}}}, {"quantity": "the adsorption energy, in eV", "methods_and_checks": [{"for": ["bare Co(0001)"], "about": "Plane-wave PAW DFT on slabs in the DFT code, with no zero-point terms. A learned potential proposed the structures, r²SCAN+rVV10 converged them, and any other method is a single point on those. This sort of step missed our check against measurements. Against 10 barriers from the gas to the dissociation of H₂, CH₄ and NH₃ on elemental metals, derived from experiments, r²SCAN+rVV10 was off by 0.34 eV on average (55% of their mean size), and too low in 9. Of 24 differences over 0.3 eV between those cases, r²SCAN+rVV10 had the right sign in 24, and was off by 0.26 eV (35%) on average. Most of the references are for a rigid face, where ours relaxes. That of H₂ on Ru is on the way in from the gas, where ours is a later saddle. No precursor was checked. The methods' agreement is therefore also counted without them."}, {"for": ["bare Cu(111)", "bare Ir(111)", "bare Pt(111)", "bare Rh(111)", "bare Ru(0001)"], "about": "Plane-wave PAW DFT on slabs in the DFT code, with no zero-point terms. A learned potential proposed the structures, r²SCAN+rVV10 converged them, and any other method is a single point on those. This sort of step missed our check against measurements. Against 10 barriers from the gas to the dissociation of H₂, CH₄ and NH₃ on elemental metals, derived from experiments, r²SCAN+rVV10 was off by 0.34 eV on average (55% of their mean size), and too low in 9. Of 24 differences over 0.3 eV between those cases, r²SCAN+rVV10 had the right sign in 24, and was off by 0.26 eV (35%) on average. Most of the references are for a rigid face, where ours relaxes. That of H₂ on Ru is on the way in from the gas, where ours is a later saddle. No precursor was checked. RPBE has no dispersion term, so can put a state that dispersion binds, as it does a large adsorbed molecule, far too high. The methods' agreement is therefore also counted without it."}], "members": [{"member": "bare Co(0001)", "r²SCAN+rVV10": -1.97, "rev-vdW-DF2": -1.92, "RPBE": -1.14}, {"member": "bare Cu(111)", "r²SCAN+rVV10": -1.08, "rev-vdW-DF2": -0.92, "RPBE": -0.08}, {"member": "bare Ir(111)", "r²SCAN+rVV10": -1.37, "rev-vdW-DF2": -1.43, "RPBE": -0.71}, {"member": "bare Pt(111)", "note": "Its own record lists a doubt.", "r²SCAN+rVV10": -0.77, "rev-vdW-DF2": -0.72, "RPBE": 0.11}, {"member": "bare Rh(111)", "note": "Its own record lists a doubt.", "r²SCAN+rVV10": -1.66, "rev-vdW-DF2": -1.68, "RPBE": -0.88}, {"member": "bare Ru(0001)", "r²SCAN+rVV10": -2.28, "rev-vdW-DF2": -2.32, "RPBE": -1.51}], "agreement": {"margin": 0.03, "all methods but RPBE": {"on_each_member's_sign": {"agree": 6, "disagree": 0}, "on_each_pair's_order": {"agree": 15, "disagree": 0}}, "all methods": {"on_each_member's_sign": {"agree": 5, "disagree": 1}, "on_each_pair's_order": {"agree": 15, "disagree": 0}}, "rev-vdW-DF2 against r²SCAN+rVV10": {"on_each_member's_sign": {"agree": 6, "disagree": 0}, "on_each_pair's_order": {"agree": 15, "disagree": 0}, "mean_difference": 0.0233, "mean_absolute_difference_as_percent_of_the_mean_size": 4.2, "mean_absolute_difference_in_changes_between_members_as_percent_of_their_mean_size": 13.7}, "RPBE against r²SCAN+rVV10": {"on_each_member's_sign": {"agree": 5, "disagree": 1}, "on_each_pair's_order": {"agree": 15, "disagree": 0}, "mean_difference": 0.82, "mean_absolute_difference_as_percent_of_the_mean_size": 53.9, "mean_absolute_difference_in_changes_between_members_as_percent_of_their_mean_size": 19.8}}}]}